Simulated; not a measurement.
{"formula": "NiGa2O4", "space_group": "R3m", "property": "magnetic ordering temperature, exchange couplings and magnons", "method": {"name": "r²SCAN+U (U = 2.4 eV on Ni) fit to collinear orders' energies, with a classical Monte Carlo", "program": "The DFT code and UppASD 6.0.2", "known_error": "On oxides and fluorides with a U it was mostly too low, and came within a quarter of the measured ordering temperature for 7 of 9 in our first test but only 1 of 11 in a second, where it gave 0.1 to 2 times the measured one, and it was far too high for a ferromagnetic iodide."}, "notes": ["The couplings are from the energies of collinear orders, with the relaxed crystal held. 14 runs were made, in cells of up to 28 atoms. The k-meshes have 32 to 64 points.", "The magnons are from linear spin-wave theory without anisotropy.", "The Curie–Weiss temperature is much rougher than an ordering temperature, and can have the wrong sign where couplings compete.", "A coupling's neighbours are the number of such pairs that an atom of its first site has, on average.", "With the same couplings, quantum spins S would have mean-field and Curie–Weiss temperatures (S + 1)/S times as large as these classical ones.", "With a U the couplings and magnons may still be too strong. Classical spins order too low, which can hide that in the temperature.", "An element's sites are numbered as they come in the structure.", "The remaining notes are on the crystal's structure and ground state.", "In our tests on oxides of divalent Mn or Ni, the gap in r²SCAN with a U was mostly too narrow, by up to 1.8 eV.", "r²SCAN+U can choose the wrong magnetic order, or give one to a crystal that really has none."], "caution": "The crystal's structure or ground state is in some doubt; see the notes after the results.", "values": {"neel_temperature_K": 39, "mean_field_temperature_K": 69, "curie_weiss_temperature_K": -90, "model_keeps_the_order": true, "magnon_bandwidth_meV": 19, "fastest_magnon_speed_km_per_s": 5.1, "mean_spins_with_what_they_induce_μB": {"Ni1": 2.0, "Ni2": 2.0}, "chief_couplings": [{"pair": "Ni1–Ni2", "distance_Å": 3.43, "neighbours": 3, "spins": "opposed", "J_meV": -6.06}, {"pair": "Ni1–Ni2", "distance_Å": 5.4, "neighbours": 1, "spins": "parallel", "J_meV": -0.05}, {"pair": "Ni1–Ni2", "distance_Å": 5.42, "neighbours": 3, "spins": "parallel", "J_meV": 0.11}, {"pair": "Ni1–Ni1", "distance_Å": 5.86, "neighbours": 6, "spins": "parallel", "J_meV": -0.56}, {"pair": "Ni1–Ni1", "distance_Å": 5.89, "neighbours": 6, "spins": "opposed", "J_meV": -0.88}, {"pair": "Ni2–Ni2", "distance_Å": 5.86, "neighbours": 6, "spins": "parallel", "J_meV": -0.46}, {"pair": "Ni2–Ni2", "distance_Å": 5.89, "neighbours": 6, "spins": "opposed", "J_meV": 0.11}]}, "structure": {"cell": {"a": 5.861, "c": 14.45}, "sites": [["Ni", "3a", 0, 0, 0], ["Ni", "3a", 0, 0, 0.3737], ["Ga", "3a", 0, 0, 0.6184], ["Ga", "9b", 0.1693, 0.8307, 0.83], ["O", "3a", 0, 0, 0.2366], ["O", "3a", 0, 0, 0.7524], ["O", "9b", 0.1551, 0.8449, 0.0893], ["O", "9b", 0.1754, 0.8246, 0.5753]], "relaxed_in": "r²SCAN+U (U = 2.4 eV on Ni)", "starting_structure": "a calculated one from the Alexandria database"}, "ground_state": {"method": "r²SCAN+U", "program": "dft", "energy_above_hull_meV_per_atom": 65, "magnetic_order": "antiferromagnetic"}, "notes_on_the_results": {"notes": ["They are fitted to E = −Σ J e·e over pairs of unit vectors, so a positive J favours parallel spins. There are 7 couplings, out to 5.9 Å, which take in those of longer bonds. The fit misses the energies by 0.01 meV per spin, where those energies span 21 meV per spin.", "All of one atom's couplings add up to: Ni1 +20.4, Ni2 +15.1 meV. In such a sum each counts as positive where it favours this order. In the model, parallel spins lie 20 meV per spin above this order, with the structure held.", "In the model this order is stable against every small turn, so no spiral, canting or other order lies lower.", "The remaining notes are on the crystal's structure and ground state.", "The crystal lies 65 meV per atom above another structure of this formula, one from OQMD in space group P4_122."]}, "run_times": {"this_property": ["r²SCAN+U single point, 7 runs (spin-polarised): from 10 s (14 atoms, 4×4×4 k-mesh) to 29 s (28 atoms, 32 k-points) on 4 vCPUs (AMD EPYC), summing to 2.4 min.", "r²SCAN+U single point, 7 runs (28 atoms, spin-polarised): from 13 s (32 k-points) to 32 s (36 k-points) on 16 vCPUs (AMD EPYC), summing to 2.3 min.", "UppASD, classical Heisenberg Monte Carlo temperature scan with the model's ground state and spin waves (4 spins and 38 couplings per cell, supercells of some thousands of spins): 23 s on 16 vCPUs (AMD EPYC).", "Together these used 52 vCPU-minutes."]}}